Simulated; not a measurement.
{"formula": "Ta2Nb2C3", "space_group": "C2/m", "property": "electric field gradients and quadrupole couplings", "method": {"name": "r²SCAN", "program": "dft", "known_error": "In our tests on 74 crystals, 83 quadrupole couplings of various elements lay typically 10% from the measured ones, and within 25% four times in five, though small ones can be far off."}, "notes": ["The gradients are for atoms at rest. Vzz is the tensor's principal value of largest size. A coupling is the size of eQVzz/h, for the isotope's tabulated quadrupole moment Q (Stone, IAEA, INDC(NDS)-0833, 2021). A site's number counts its element's sites in the structure's order.", "Spin–orbit coupling is left out, which can move the gradients at and beside Ta. In our tests it moved some heavy elements' by next to nothing, and Bi's in Bi₂Se₃ by over half."], "caution": "Some of these results are doubtful; see the notes after them.", "structure": {"cell": {"a": 10.385, "b": 3.136, "c": 5.44, "beta": 100.01}, "sites": [["Ta", "4i", 0.3739, 0, 0.1174], ["Nb", "4i", 0.1302, 0, 0.372], ["C", "2a", 0, 0, 0], ["C", "4i", 0.2521, 0, 0.7546]], "relaxed_in": "r²SCAN", "starting_structure": "a calculated one from the Alexandria database"}, "values": {"sites": {"Ta": {"Vzz_1e21_V_per_m2": 9.63, "asymmetry": 0.2, "isotope": "181Ta", "quadrupole_coupling_size_MHz": 738, "highest_NQR_line_MHz": 158}, "Nb": {"Vzz_1e21_V_per_m2": -4.89, "asymmetry": 0.12, "Vzz_axis": "towards a neighbouring C", "isotope": "93Nb", "quadrupole_coupling_size_MHz": 37.8, "highest_NQR_line_MHz": 6.3}, "C1": {"Vzz_1e21_V_per_m2": -0.37, "asymmetry": 0.49}, "C2": {"Vzz_1e21_V_per_m2": 0.17, "asymmetry": 0.38}}}, "ground_state": {"method": "r²SCAN", "program": "dft", "energy_above_hull_meV_per_atom": 8, "magnetic_order": "none"}, "notes_on_the_results": {"notes": ["By Löwdin's projections, Nb's d orbitals hold 4.11 electrons, and dxy + dx²−y² − (dxz + dyz)/2 − dz² is +0.09, with z along the axis of Vzz. These counts move charge from anions to cations, so they compare only between sites with like neighbours, and to about 0.03 electron. A positive imbalance makes Vzz more positive, but uneven p orbitals, which aren't counted, often outweigh it.", "At Ta, C1 and C2, a coarser mesh of k-points may change the gradient by up to a quarter, or by 0.04 × 10²¹ V/m² where it is small."]}, "run_times": {"this_property": ["r²SCAN single point with electric field gradients, 2 runs (7 atoms): 9 s (2,000 k-points) and 24 s (5,120 k-points) on 16 vCPUs (AMD EPYC).", "r²SCAN single point (7 atoms, 1,024 k-points): 28 s on 4 vCPUs (AMD EPYC).", "Together these used 11 vCPU-minutes."]}}